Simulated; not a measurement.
{"formula": "Sr4PbI4", "space_group": "C2/m", "property": "lattice thermal conductivity", "of": {"temperature_K": 600}, "method": {"name": "the phonons' Boltzmann equation with three-phonon, four-phonon and isotope scattering, and wave-like tunnelling between branches, on forces from r²SCAN+rVV10", "program": "The DFT code, phono3py 4.13 and FourPhonon 1.3, with our own scripts for the force constants", "known_error": "In our tests near 300 K, some in PBEsol, crystals that were too anharmonic for this method or had imaginary modes came out at 0.3 to 4 times the measured value."}, "notes": ["The crystal is taken as perfectly ordered, and any mixing of its elements on one kind of site, as in a solid solution, would usually lower the conductivity, and greatly if their masses differ widely.", "An element's sites are numbered in the order in which the structure lists them.", "Wavevectors q are in the reciprocal axes of the conventional cell.", "The vibrations are calculated without spin–orbit coupling, which can shift them with such heavy atoms.", "The remaining notes are on the crystal's structure and ground state.", "Without spin–orbit coupling, the gap in r²SCAN+rVV10 of a compound of Pb, Bi or Po can be far wider than the real one, as it is in PbTe and Bi₂Te₃."], "caution": "Some of these results are doubtful; see the notes after them.", "structure": {"cell": {"a": 15.756, "b": 4.828, "c": 11.442, "beta": 118.85}, "sites": [["Sr", "4i", 0.1857, 0, 0.2859], ["Sr", "4i", 0.4123, 0, 0.0965], ["Pb", "2a", 0, 0, 0], ["I", "4i", 0.195, 0, 0.7928], ["I", "4i", 0.3905, 0, 0.5816]], "relaxed_in": "r²SCAN+rVV10", "starting_structure": "a guess, made by putting other elements into another crystal's structure, and relaxing or resizing it with learned potentials"}, "values": {"conductivity_W_per_m_K": null}, "ground_state": {"method": "r²SCAN+rVV10", "program": "dft", "energy_above_hull_meV_per_atom": 0, "magnetic_order": "none"}, "notes_on_the_results": {"notes": ["The conductivity isn't settled, since in displacements as large as thermal motion's at 600 K the cubic forces are 34.8% of the harmonic ones, and we trust force constants of the lattice at rest only up to 30%. Its phonons' widths are on average 7.8% of their frequencies. The fitted force constants give no imaginary phonon.", "The solution itself came to 0.51 W/(m K), as a mean over directions. That and the figures below may be far off, and count as no values. In our tests, crystals that were too anharmonic mostly came out at 0.4 to 0.9 times their measured conductivities, but CuI at 4 times. The force constants were fitted to the forces in 158 randomly displaced supercells, with Born charges found by perturbation theory with r²SCAN.", "By direction, the solution came to 0.34 W/(m K) along a, 0.63 along b and 0.47 along c, and its principal values are 0.32, 0.58 and 0.63. The lowest lies 12° from a.", "The heat capacity is 0.97 MJ/(m³ K). In displacements as large as classical thermal motion's, the cubic forces are 35% of the harmonic ones. The strongest bonds set that figure, which says little of a loosely held atom. Over all the modes, most of which carry little heat, the phonons' widths are on average 7.8% of their frequencies, and would be 4.4% without four-phonon scattering. Four-phonon collisions make 19% of the scattering of those that carry the heat.", "Half of the heat is carried by phonons below 21 cm⁻¹, and nine tenths below 53, in a spectrum that reaches 156. Half is carried by free paths of over 11 nm, in modes that hold 1.2% of the heat capacity. Half is carried by phonons that are faster than 1.4 km/s, and half by those that live longer than 7.3 ps. These medians follow whichever modes still carry the heat, so more scattering can raise them.", "By frequency, in steps of 10 cm⁻¹ from zero, the shares of the heat are 17, 31, 22, 12, 7, 4, 2, 1 and 0%, with 5% above 90. By branch, counted from the lowest at each wavevector, the first 6 carry 39, 24, 17, 3, 2 and 2%, and the other 21 together 13%.", "These are the 8 modes with the largest shares of the heat on this mesh of 1,050 wavevectors, each with its number of equivalent wavevectors, its frequency, speed and lifetime, and their joint share: branch 1 at q = (1/5, 0, −1/7), ×2, 5 cm⁻¹, 2.1 km/s, 92 ps, 3.8%; branch 1 at q = (1/5, 1/15, −1/7), ×4, 8 cm⁻¹, 1.6 km/s, 64 ps, 2.6%; branch 1 at q = (0, 1/15, 0), ×2, 6 cm⁻¹, 1.4 km/s, 120 ps, 2.3%; branch 2 at q = (1/5, 1/15, −1/7), ×4, 9 cm⁻¹, 1.3 km/s, 62 ps, 1.6%; branch 2 at q = (1/5, 0, 0), ×2, 8 cm⁻¹, 2.0 km/s, 41 ps, 1.6%; branch 3 at q = (0, 1/15, 0), ×2, 13 cm⁻¹, 2.7 km/s, 21 ps, 1.5%; branch 3 at q = (1/5, 0, 0), ×2, 11 cm⁻¹, 3.0 km/s, 17 ps, 1.4%; branch 3 at q = (0, 1/15, 1/7), ×4, 17 cm⁻¹, 2.5 km/s, 12 ps, 1.3%. The modes nearest Γ also stand for the longer waves that the mesh misses, so their shares, and those of the lowest frequencies, depend on the mesh. The four-phonon rates are sampled at random, so the lifetime and share of a mode that is scattered mostly that way can be far off.", "It would be 21% higher without four-phonon scattering, the same with one isotope of each element, and the same by relaxation times, which treat every collision as resisting the flow. Tunnelling between modes gives 21% of it, or 0.11 W/(m K), which is left out of the shares of the heat above. Our own correction for the longest sound waves, which phono3py's mesh samples poorly, gives 9% of the conductivity. In grains of 100 nm, whose walls scatter every phonon, it is 0.43 W/(m K), or 84% as much. That includes 0.11 W/(m K) of tunnelling, which was calculated again with the walls' scattering added to the modes' widths. Of the heat in those grains, tunnelling aside, half is carried below 24 cm⁻¹ and nine tenths below 58, and the lowest three branches carry 76%. With tunnelling, the conductivity within such a grain is 0.29 W/(m K) along a, 0.55 along b and 0.38 along c. Tunnelling isn't calculated again for the mean values without four-phonon scattering and with one isotope of each element, but is held at 0.11 W/(m K).", "By the fitted force constants, the lowest optical mode at Γ is 38 cm⁻¹, moving the atoms mostly along b, with 71% of its kinetic energy on I (52% on I2 and 19% on I1) and 29% on Sr (28% on Sr1); and the lowest mode of the waves that double the cell, at q = (1, 0, 1/2), is 14 cm⁻¹, with 42% of its kinetic energy on I (25% on I2 and 17% on I1), 34% on Sr (19% on Sr1 and 15% on Sr2) and 24% on Pb. Under 40 cm⁻¹ the fit can be off by tens of cm⁻¹, and can hide a weak instability. A mode can be low because its atoms are heavy, so these shares needn't show which atom is held most loosely.", "At 600 K its phonons are strongly damped. Heat then also shifts their frequencies, which is left out, and can change the value by a third or more.", "A separate calculation of its harmonic spectrum, by frozen waves, found no imaginary mode at its own wavevectors."]}, "run_times": {"this_property": ["Drawing of randomly displaced supercells: 1 s on 4 vCPUs (Intel Xeon).", "r²SCAN+rVV10 single point, 162 runs: from 11 s (27 atoms, 15 k-points) to 2.4 min (27 atoms, 4×4×4 k-mesh) on 16 vCPUs, summing to 1.9 h.", "r²SCAN DFPT permittivity and Born charges with their ground state (9 atoms, 108 k-points, further k-points of its own for the field's response): 2.0 min on 16 vCPUs (Intel Xeon).", "phono3py and FourPhonon, phonon Boltzmann transport with three-phonon scattering and randomly sampled four-phonon processes, after a fit of force constants to given forces (9 atoms, 1,050 three-phonon q-points): 5.2 min on 16 vCPUs (AMD EPYC).", "Together these used 32 vCPU-hours."]}}